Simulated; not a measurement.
{"formula": "Be3Fe4Si3O12Se", "space_group": "P2", "property": "band gap and magnetic moments under pressure", "method": {"name": "r²SCAN+U (U = 2.5 eV on Fe), from cells of slightly less and more volume with the shape and atoms relaxed, at 0 K", "program": "dft", "known_error": "In our tests of r²SCAN on nine mostly stiff crystals without moments, the gap's dE/d ln V was on average 1.0 eV from the measured one and its dE/dP 7 meV per GPa, though a soft crystal's error per GPa can be many times that, and those tests say nothing of a magnet's slopes."}, "notes": ["The remaining notes are on the crystal's structure and ground state.", "In our tests on oxides, the gap in r²SCAN with a U missed measured ones by 0.5 eV on average, and was about as often too wide as too narrow.", "r²SCAN+U can choose the wrong magnetic order, or give one to a crystal that really has none.", "With a U, an order of the d orbitals can distort a crystal far more than it really does."], "caution": "Some of these results are doubtful; see the notes after them.", "values": {"gap_slope_with_pressure_meV_per_GPa": null, "gap_slope_with_log_volume_eV": null, "least_direct_gap_slope_with_log_volume_eV": 1.15, "log_moment_slope_with_log_volume": 0.06, "hydrostatic_bulk_modulus_GPa": 127}, "structure": {"cell": {"a": 8.254, "b": 8.272, "c": 8.267, "beta": 90.92}, "sites": [["Be", "1a", 0, 0, 0], ["Be", "1a", 0, 0.4995, 0], ["Be", "2e", 0.2501, 0.2511, 0.5014], ["Be", "2e", 0.4969, 0.7502, 0.7497], ["Fe", "2e", 0.1727, 0.93, 0.327], ["Fe", "2e", 0.1746, 0.5782, 0.6779], ["Fe", "2e", 0.3262, 0.0783, 0.8217], ["Fe", "2e", 0.3264, 0.4297, 0.1727], ["Si", "1d", 0.5, 0.4986, 0.5], ["Si", "1d", 0.5, 0.9987, 0.5], ["Si", "2e", 0.0035, 0.2506, 0.75], ["Si", "2e", 0.25, 0.7514, 0.9983], ["O", "2e", 0.0838, 0.3904, 0.1436], ["O", "2e", 0.0847, 0.1073, 0.8598], ["O", "2e", 0.1349, 0.1665, 0.3648], ["O", "2e", 0.1389, 0.6096, 0.9165], ["O", "2e", 0.1434, 0.891, 0.0855], ["O", "2e", 0.1472, 0.3348, 0.6462], ["O", "2e", 0.3526, 0.8352, 0.8541], ["O", "2e", 0.3575, 0.3902, 0.4145], ["O", "2e", 0.3606, 0.1089, 0.5832], ["O", "2e", 0.3651, 0.6663, 0.1355], ["O", "2e", 0.4157, 0.6063, 0.6404], ["O", "2e", 0.4157, 0.8899, 0.3574], ["Se", "1b", 0, 0.7529, 0.5], ["Se", "1c", 0.5, 0.2532, 0]], "relaxed_in": "r²SCAN+U (U = 2.5 eV on Fe)", "starting_structure": "a measured one from the Crystallography Open Database"}, "ground_state": {"method": "r²SCAN+U", "program": "dft", "energy_above_hull_meV_per_atom": 0, "band_gap_eV": 3.02, "magnetic_order": "antiferromagnetic"}, "notes_on_the_results": {"notes": ["With 2% less and more volume (steps of 0.02 in ln V), and the shape and atoms relaxed, in the same magnetic order, the pressure changes by +2.65 and −2.44 GPa, which is a bulk modulus of 127 GPa. Each 1% of volume changes a by 0.34%, b by 0.33% and c by 0.33%, and the angles too.", "The r²SCAN+U gap changes by −24 meV when squeezed and by +15 meV when stretched. Those make no single slope, as the bottom of the conduction bands moves to another k-point when stretched. The squeezed side alone gives a dE/d ln V of 1.19 eV and the stretched side 0.73, and neither counts as a result.", "The least direct gap changes by −24 meV when squeezed and by +22 meV when stretched, so its dE/d ln V is 1.15 eV and its dE/dP is −9.0 meV per GPa.", "The integral of the spin density's size, which is 0.69 μB per atom, changes by −0.13% when squeezed and by +0.12% when stretched, so d ln m/d ln V is 0.06.", "The remaining notes are on the crystal's structure and ground state.", "The crystal's structure is within 0.1 Å of space group Ccc2.", "The crystal's relaxation began in space group P-43n with 46 atoms in the primitive cell, and didn't keep that symmetry."]}, "run_times": {"this_property": ["r²SCAN+U relaxation in a fixed cell, 7 runs (46 atoms, 90 k-points, spin-polarised): from 3.9 min (2 steps) to 11 min (6 steps) on 16 vCPUs (AMD EPYC), summing to 58 min.", "r²SCAN+U single point with band energies, 3 runs (46 atoms, 90 k-points, bands at 61 k-points, spin-polarised): 2.7 to 3.4 min each on 16 vCPUs (AMD EPYC), summing to 9.1 min.", "Together these used 18 vCPU-hours."]}}